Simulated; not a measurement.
{"formula": "LiGaCl3", "space_group": "Pnma", "property": "relaxed structure and formation energy", "method": {"name": "r²SCAN", "program": "dft", "known_error": "On oxides and halides in our tests, it missed measured formation enthalpies by 0.07 eV per atom and volumes by 1% on average. Its competing phases and elements may have used any of our builds. Put on one zero, their energies agreed within 0.13 meV per atom in nine of ten, but about one magnetic run in fifty ended in another state."}, "notes": ["A learned potential took the relaxation's first steps, and DFT finished it. No distortion of lower symmetry was looked for, except any that an order of spins or orbitals brings, so the crystal may be unstable against one.", "The hull is built from a list of measured and predicted phases of these elements, in the same method. Most of those were relaxed by a learned potential and then loosely by DFT, which in a few left the potential's cell as it was.", "A label such as Ga1 counts that element's sites, in the structure's order.", "The formation energy is relative to bcc Li, α-Ga and Cl₂ molecules.", "The gap of a halide in r²SCAN is typically 25 to 35% too narrow, by our tests."], "structure": {"cell": {"a": 15.115, "b": 9.711, "c": 6.147}, "sites": [["Li", "8d", 0.1309, 0.0109, 0.1154], ["Ga", "4c", 0.0062, 0.25, 0.5484], ["Ga", "4c", 0.358, 0.25, 0.0857], ["Cl", "4c", 0.1122, 0.25, 0.2922], ["Cl", "4c", 0.3437, 0.25, 0.448], ["Cl", "8d", 0.0324, 0.0666, 0.7649], ["Cl", "8d", 0.2205, 0.5719, 0.4524]], "relaxed_in": "r²SCAN", "before_relaxation": {"source": "a measured one from the Crystallography Open Database", "space_group": "Pnma", "cell": {"a": 15.137, "b": 9.73, "c": 6.132}, "sites": [["Li", "8d", 0.1326, 0.012, 0.1167], ["Ga", "4c", 0.0062, 0.25, 0.55], ["Ga", "4c", 0.3579, 0.25, 0.0842], ["Cl", "4c", 0.112, 0.25, 0.2955], ["Cl", "4c", 0.3437, 0.25, 0.4455], ["Cl", "8d", 0.033, 0.0675, 0.7647], ["Cl", "8d", 0.2204, 0.573, 0.4528]]}}, "values": {"formation_energy_eV_per_atom": -1.582, "energy_above_hull_meV_per_atom": 0, "cohesive_energy_eV_per_atom": 3.24, "band_gap_eV": 4.38, "gap_is_direct": false, "least_direct_gap_eV": 4.47, "density_g_per_cm3": 2.69, "volume_Å3_per_atom": 22.56, "magnetic_order": "none", "dimensions_of_bonding": 3, "is_polar": false, "nearest_neighbours_Å": {"Ga–Cl": 2.24, "Li–Cl": 2.53}, "neighbours": {"Li": "6 Cl at 2.53 to 2.76 Å [LiCl₆ octahedron, angles 76 to 100°]", "Ga1 and Ga2": "3 Cl at 2.24 to 2.26 Å and 1 Ga at 2.39 Å [GaCl₃, with angles of 100, 104, 107 and 108°]", "Cl1, Cl2, Cl3 and Cl4": "1 Ga at 2.24 to 2.26 Å and 2 Li at 2.53 to 2.76 Å"}, "shortest_distances_of_other_pairs_Å": {"Li–Ga": 3.85}, "lowest_mixture_of_other_formulas": [{"formula": "LiGaCl4", "space_group": "I-4", "share_of_atoms": 0.8, "formation_energy_eV_per_atom": -1.613, "structure_is_from": "OQMD"}, {"formula": "LiCl", "space_group": "Fm-3m", "share_of_atoms": 0.133, "formation_energy_eV_per_atom": -2.071, "structure_is_from": "the Materials Project"}, {"formula": "Ga", "share_of_atoms": 0.067}], "energy_above_that_mixture_meV_per_atom": -15}, "measured": ["Measured at an unlisted temperature: a = 15.137 Å, b = 9.730 Å and c = 6.132 Å (Hönle et al., Journal of Solid State Chemistry 75, 147, 1988; COD 1530096). The relaxed volume is 0.1% smaller. In the measured cell, the relaxed fractional coordinates put every atom within 0.03 Å of its measured place.", "Measured: volume 22.58 Å³/atom (diffraction)."], "notes_on_the_results": {"notes": ["Through its 6 Cl, Li shares an edge with 1 Li, and corners with 4 Li (Li–Cl–Li 128 to 135°) and 6 Ga. Through its 3 Cl, each Ga shares corners with 6 Li.", "Another structure of this formula, one built by analogy with a form of LiGaBr₃, in space group P2_1/m, lies 3 meV per atom above the crystal, which counts as a tie, and its volume is about 3% larger.", "The relaxed crystal is itself among the listed phases, one from the Materials Project, and the Materials Project or the COD lists a sample in its space group.", "No moments survive from a start with parallel spins.", "The band gap is indirect, from Γ to a point near k = (0, 0, 0.47). The least direct gap lies at Γ. Here k is in the reciprocal axes of the conventional cell."]}, "run_times": {"relaxation_and_ground_state": ["The learned potential PET-MAD, first guess at the structure, which DFT may not use (40 atoms): 15 s on 4 vCPUs (AMD EPYC).", "r²SCAN single point, 2 runs (40 atoms): 15 s (48 k-points) and 17 s (12 k-points, spin-polarised) on 16 vCPUs (AMD EPYC).", "r²SCAN relaxation (40 atoms, 12 k-points, 5 steps): 15 s on 16 vCPUs (AMD EPYC).", "r²SCAN single point with band energies, 3 runs (40 atoms, 12 k-points): from 12 s (bands at 7 k-points) to 26 s (bands at 39 k-points) on 16 vCPUs (AMD EPYC), summing to 53 s.", "Together these used 28 vCPU-minutes."]}}